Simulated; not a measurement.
{"formula": "BaPdSbO6", "space_group": "P312", "property": "band gap", "method": {"name": "HSE06, without phonons or spin–orbit coupling", "program": "The DFT code, with its own PAW data", "known_error": "We have no test on such magnets, and in our tests on 44 magnetic insulators of 3d metals HSE06 missed the measured gap by 0.7 eV on average."}, "notes": ["HSE06 with spin–orbit coupling isn't set up here for magnets.", "Spin–orbit coupling, which is left out, may change this gap.", "The remaining notes are on the crystal's structure and ground state.", "Without a U, r²SCAN can turn an insulating oxide or halide with moments into a metal.", "r²SCAN can give a metal moments that are too large, or that the real one lacks, and can choose the wrong order."], "caution": "Some of these results are doubtful; see the notes after them.", "values": {"band_gap_eV": 0.54, "gap_type": null, "least_direct_gap_eV": null, "band_gap_with_spin_orbit_eV": null, "sizes_of_the_largest_moments_within_atomic_spheres_μB": {"Pd": 0.29, "O": 0.23}}, "structure": {"cell": {"a": 5.254, "c": 5.843}, "sites": [["Ba", "1a", 0, 0, 0], ["Pd", "1d", "1/3", "2/3", 0.5], ["Sb", "1f", "2/3", "1/3", 0.5], ["O", "6l", 0.0021, 0.381, 0.6909]], "relaxed_in": "r²SCAN", "starting_structure": "a calculated one from the Alexandria database"}, "ground_state": {"method": "r²SCAN", "program": "dft", "energy_above_hull_meV_per_atom": 103, "band_gap_eV": 0.0, "band_gap_with_spin_orbit_eV": 0.0, "magnetic_order": "ferromagnetic", "kind_of_order_is_decided_in_this_method": false}, "notes_on_the_results": {"notes": ["By itself the majority spin has a gap of 3.33 eV, and the minority spin one of 0.54.", "The band edges were sought over the whole zone, but the least direct gap wasn't.", "HSE06's state is the lowest that the DFT code found in a search among other orbitals, spin states and valences, in the ground state's cell and magnetic order.", "It lies 9.7 meV per atom below the state that HSE06 reaches without a search, which has no gap.", "Atoms of O whose moments are alike in size in r²SCAN, at about 0.11 μB, have from 0.03 to 0.23 μB in it.", "Its electrons have less symmetry than the structure, which wasn't relaxed in that state.", "A distortion would probably widen the gap.", "The search can miss a lower state, and doesn't try orders of the charges or orbitals that need a larger cell.", "The gap is from a k-mesh of 125 points, and changes by under 1% on one of 343.", "HSE06 can hold up moments and open a false gap in a compound of a 4d or 5d metal that is really a metal, as many ruthenates and molybdates are.", "The structure was relaxed as a metal's, since r²SCAN leaves it no gap.", "The remaining notes are on the crystal's structure and ground state.", "The magnetic order is undecided, since the lowest states are too close to rank with confidence.", "The Pd ions lie on a symmetry axis and, by a rough count from the net moment, may have their d level partly filled. Uniform strains that split it led to no clearly lower state, but no run started from a Jahn–Teller distortion that alternates from ion to ion. So r²SCAN could have missed a gap that needs such a distortion, or an order of the orbitals or charges."]}, "run_times": {"this_property": ["HSE06 single point (9 atoms, 5×5×5 k-mesh, spin-polarised): 31 s on 16 vCPUs (Intel Xeon).", "HSE06 search for a lower state of the electrons (9 atoms, 5×5×5 k-mesh, spin-polarised): 4.0 min on 16 vCPUs (Intel Xeon).", "HSE06 single point with a search for the band edges (9 atoms, 5×5×5 k-mesh, spin-polarised): 35 s on 16 vCPUs (Intel Xeon).", "HSE06 single point with a search for the band edges, on a denser k-mesh (9 atoms, 7×7×7 k-mesh, spin-polarised): 1.9 min on 16 vCPUs (Intel Xeon).", "Together these used 1.9 vCPU-hours."]}}